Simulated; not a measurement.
{"material": "amorphous Zr₄₈Ti₂₁Ga₁₆Al₁₅ oxide", "nominal_atomic_percent": {"Al": 5.27, "Ga": 5.62, "O": 64.85, "Ti": 7.38, "Zr": 16.87}, "how_its_cells_were_made": "The learned potential PET-MAD-S 1.6 cooled 6 melts of about 100 atoms (starting temperature 3500 to 3900 K) at 78 to 86 K/ps, with its pressure corrected to DFT's, to 45% of their starting temperature, and then to 300 K in a few ps. VASP, in r²SCAN+rVV10 without spin, then relaxed each glass's atoms and volume at 0 K. Springs kept the hot anions from pairing. So fast a quench leaves more disorder than a real glass has, and the composition may really crystallise or unmix.", "cell": "Number 4 of 6. One cell's values scatter about the glass's.", "atoms_in_the_cell": {"Al": 5, "Ga": 7, "O": 66, "Ti": 7, "Zr": 17}, "structure": {"method": "A learned potential's quench, last relaxed in r²SCAN+rVV10 by our DFT code.", "cubic_cell_side_angstrom": 10.667, "positions_angstrom": {"Al": [[4.11, 0.23, 2.89], [6.5, 3.68, 3.47], [3.68, 8.41, 9.08], [3.29, 2.85, 8.46], [1.63, 3.81, 10.49]], "Ga": [[3.44, 9.96, 0.52], [6.42, 9.22, 6.78], [9.63, 5.44, 9.92], [0.56, 9.16, 6.69], [2.23, 8.74, 3.0], [7.39, 1.49, 8.23], [9.89, 10.31, 9.42]], "O": [[6.47, 10.11, 1.65], [0.37, 3.08, 0.87], [7.34, 2.73, 9.71], [2.46, 10.59, 3.45], [1.72, 9.51, 1.11], [9.62, 6.68, 3.63], [4.12, 0.91, 1.21], [4.85, 2.89, 5.79], [9.64, 6.67, 0.9], [8.2, 5.67, 8.62], [8.15, 8.97, 6.02], [4.12, 9.18, 2.36], [9.25, 1.22, 8.59], [4.55, 3.2, 9.75], [7.38, 6.52, 6.41], [0.13, 8.71, 2.62], [5.42, 0.72, 3.98], [4.77, 8.84, 10.4], [5.45, 8.22, 5.51], [3.95, 6.77, 8.33], [2.64, 3.93, 1.34], [2.19, 7.68, 9.9], [0.08, 0.74, 10.59], [6.44, 0.43, 9.64], [4.47, 5.82, 5.6], [4.77, 4.27, 3.52], [4.43, 9.21, 7.57], [0.19, 9.93, 5.07], [2.24, 6.94, 2.03], [7.82, 2.47, 4.06], [5.68, 4.69, 7.98], [8.97, 9.41, 0.07], [4.69, 5.65, 0.41], [4.17, 1.4, 7.86], [10.26, 3.72, 8.97], [8.86, 10.32, 3.29], [4.99, 6.87, 3.03], [9.74, 4.79, 5.94], [6.8, 7.6, 0.91], [2.79, 4.63, 9.03], [1.27, 0.44, 7.2], [2.04, 4.99, 3.83], [2.3, 7.85, 4.62], [0.39, 1.39, 3.08], [7.27, 8.0, 3.61], [3.39, 0.23, 5.75], [1.94, 5.76, 6.41], [10.32, 7.54, 5.97], [1.85, 2.37, 9.35], [2.45, 2.53, 4.2], [6.31, 2.57, 1.97], [10.39, 6.75, 8.65], [2.07, 8.37, 7.39], [7.17, 8.56, 8.42], [10.43, 2.21, 5.77], [7.3, 5.2, 2.86], [0.93, 5.49, 10.41], [10.16, 4.31, 3.29], [2.28, 3.1, 6.91], [6.52, 0.5, 6.8], [8.83, 4.36, 0.64], [7.98, 2.96, 7.01], [2.85, 10.14, 9.4], [7.0, 4.47, 5.21], [8.67, 1.31, 1.38], [10.0, 9.21, 8.04]], "Ti": [[5.0, 1.17, 5.86], [5.98, 8.29, 2.3], [8.9, 3.23, 5.41], [8.99, 5.44, 2.23], [3.09, 10.62, 7.7], [4.56, 5.23, 9.36], [7.28, 4.81, 7.24]], "Zr": [[3.73, 5.48, 2.19], [0.43, 2.36, 7.78], [6.28, 6.35, 4.62], [1.17, 3.27, 2.71], [9.23, 8.61, 4.31], [3.6, 7.6, 6.1], [5.69, 1.99, 0.14], [10.42, 10.62, 1.8], [6.93, 9.2, 10.36], [9.29, 2.48, 10.55], [0.39, 5.89, 4.88], [7.35, 0.85, 2.86], [1.44, 0.88, 4.95], [0.85, 7.52, 0.78], [8.78, 7.51, 7.54], [1.67, 6.33, 8.45], [3.27, 4.15, 5.34]]}}, "density": {"method": "The volume that VASP's r²SCAN+rVV10 gave after the learned potential's quench.", "known_error": "It was 4% from the measured density (root mean square) in 45 oxide glasses and dense films.", "g_per_cm3": 4.88}, "thermal_conductivity": {"method": "Calculated by the harmonic theory of Allen and Feldman, in r²SCAN+rVV10 without spin, by our plane-wave PAW DFT code. That relaxed the cell's atoms again at its volume, to 0.003 eV/Å, and found its force constants by perturbation theory, at 500 eV and Γ. They were interpolated to 4×4×4 wavevectors, with the long-ranged forces of the Born charges. A mode's diffusivity sums its couplings to the others by the heat flux, and we gave that sum's delta function a Gaussian's standard deviation of 1.2 meV, which is four spacings of the lower half of the modes. The modes have Bose–Einstein statistics, and the structure is frozen at every temperature. Anharmonicity, the long free paths of sound waves, any electrons' heat and a film's interfaces are left out.", "known_error": "It usually reads low, and it failed its check on films. For about 55 bulk oxide glasses at room temperature, it gave a median 0.8 of the measured value, and 0.65 to 1.1 for eight in ten. About a quarter of those were measured as diffusivities, which we multiplied by our own heat capacities. For 19 oxide and nitride films the median was 0.8 too, but that range was 0.5 to 1.6, and it predicted the changes between one laboratory's films no better than assuming none. In–Zn and In–Ga–Zn oxides read 0.45 to 0.75, and no oxide of Hf or Zr could be checked. Other temperatures are nearly unchecked, and the cold values can be much lower still, as Si₃N₄'s was at 100 K.", "at_300_k_w_per_m_k": 1.04, "along_x_y_and_z_at_300_k_w_per_m_k": [0.954, 1.07, 1.09], "by_temperature_w_per_m_k": {"100 K": 0.48, "150 K": 0.695, "200 K": 0.85, "250 K": 0.96, "300 K": 1.04, "400 K": 1.14, "500 K": 1.19, "600 K": 1.22}}, "dielectric_response": {"method": "Perturbation theory in r²SCAN+rVV10 by our DFT code, on a shifted 2×2×2 mesh, with the ions' part from the harmonic modes at Γ. One soft mode can dominate that part in a cell.", "known_error": "These weren't themselves checked against measurements. In 356 oxide cells both constants were a median 2% above those of a method in VASP, whose static constant erred by about 25% against measured oxides. That one was 1.6 to 1.8 times too high for five of nine films with much La or Zr, and only 0.4 to 0.6 of the four highest measured constants, those of Nb₂O₅, SrTa₂O₆, LaLuO₃ and a bismuth borate.", "electronic_dielectric_constant": 4.41, "static_dielectric_constant": 18.3, "mean_born_charges_e": {"Al": 3.05, "Ga": 3.28, "O": -2.4, "Ti": 4.64, "Zr": 5.18}}, "run_times": ["r²SCAN+rVV10 relaxation, perturbation theory with a field and Allen–Feldman sums in our DFT code (102 atoms): 526 s on 16 vCPUs (AMD EPYC)."]}